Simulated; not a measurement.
{"material": "I4₁/amd Sn(101) on Pm-3m HoTl(110)", "family": "joints between two conductors", "design": {"substrate": "HoTl", "film": "Sn", "fit": 1}, "method": "One abrupt interface between two stoichiometric slabs in vacuum, at 0 K, with the film strained to the substrate. Indices are on the axes of each space group's standard setting. Each crystal was relaxed beforehand in r²SCAN+rVV10 in VASP. The learned potential PET-MAD ranked its faces and endings, and with D3 chose the arrangement, and but for magnetic metals and some other magnets set the film's thinning and inner displacements and each slab's far face, which DFT holds as they are. r²SCAN+rVV10 in our DFT code (PAW, 480 eV, dipole correction) relaxed up to 6 Å on each side of the interface, and the same atoms of each slab alone, for up to three pairs of endings. The values are those of the pair with the highest work of separation less the cost of its two cuts, which is the potential's less what the bare slabs gain in DFT.", "check_against_measurements": {"summary": "The works were compared with published values for 30 pairs. The 6 pairs of solid elements, whose values rest on estimated surface energies, were 0.27 J/m² off (root mean square), but the 24 of a metal on a carbide, nitride or boride, mostly measured as liquid drops and then raised by 28% (the median by which the solid metals' calculated surface energies exceed their liquids' measured surface tensions), were 1.3 J/m² too high on average, and their differences hardly beat predicting none (1.15 against 1.26 J/m²). The work functions of 41 faces, nearly all of elements, were 0.31 eV off, and 0.11 eV too low on average. Works between other compounds, and the distance, are unchecked. About a fifth of the library was added after this comparison: most of its magnets, ordered alloys and semimetals, every crystal of over 24 atoms, and those with Pr, Nd or a noble gas.", "properties": {"work of separation": {"bar": "missed, with an error in a change of 1.18 J/m², against a bar of 0.45 and 1.44 for predicting no change", "least_change_taken_as_resolved": "1.45 J/m²"}, "contact potential": {"bar": "missed, with an error in a change of 0.41 eV, against a bar of 0.30 and 0.82 for predicting no change", "least_change_taken_as_resolved": "0.45 eV"}}}, "known_limit": "Where our DFT code holds a lanthanide's 4f shell in the core, it uses pslibrary's PAW files with an added f projector. That projector was set by agreement with VASP, so a repeat in VASP isn't wholly independent.", "warnings": ["The 4f electrons of Ho are held in the core, as for a trivalent atom, by pslibrary's PAW files with an added f projector that was set by agreement with VASP.", "Nothing tests how far the two crystals would react in time, or whether this interface could be grown. Other faces, endings or oxygen contents can give very different values."], "caution": "Some of these results are doubtful; see the notes after them.", "substrate": {"formula": "HoTl", "space_group": "Pm-3m", "lattice_lengths_A": [3.731, 3.731, 3.731], "face": "(110)", "cells_in_the_ending": 1, "outer_planes_before_relaxing": "HoTl, HoTl at 2.6 Å", "on_the_relaxed_bare_face": "each element's outermost atom lies at a depth of 0.0 Å for Tl and 0.1 Å for Ho", "bare_work_function_eV": 3.84}, "film": {"formula": "Sn", "space_group": "I4_1/amd", "lattice_lengths_A": [5.836, 5.836, 3.185], "face": "(101)", "cells_in_the_ending": 1, "outer_planes_before_relaxing": "Sn, Sn at 0.7 Å, Sn at 2.8 Å", "note": "The lattice lengths are the unstrained crystal's, and the bare levels the strained film's.", "bare_work_function_eV": 4.18}, "fit": "4 cells of Sn(101) on 4 of HoTl(110), with [1-3-1] along [1-12], in 78.7 Å² and 80 atoms; the film is strained by +4.0% and −2.4% in the plane and −0.3% along its normal", "values": {"work_of_separation_J_per_m2": 1.64, "shortest_distance_across_A": 2.92, "contact_potential_eV": 0.34}, "standard_errors": {}, "definitions": {"work_of_separation_J_per_m2": "The energy to part the interface into two relaxed slabs, with the film still strained.", "shortest_distance_across_A": "The shortest distance between an atom of the substrate and one of the film.", "contact_potential_eV": "The film's work function less the substrate's, on the bare faces that join."}, "search": ["the learned potential PET-MAD, with D3's dispersion, relaxed 32 placings, and has a work of separation of 1.70 J/m² for this one", "HoTl ends, before relaxing and in one cell of its face, in HoTl, HoTl at 2.6 Å", "Sn ends, before relaxing and in one cell of its face, in Sn, Sn at 0.7 Å, Sn at 2.8 Å", "the potential has no spin, and was given Y in place of Ho"], "other_endings": [], "bonding": "shortest distance across 2.92 Å (Sn–Tl, the film's atom first); contacts within 1.17 times their covalent radii and 0.7 Å of both atoms' shortest: Sn–Tl 3.8 per nm² at 2.92–3.24 Å, Sn–Ho 19.0 per nm² at 3.01–3.67 Å", "structure": {"cell_A": [[7.462, 5.276, 0.0], [-7.462, 5.276, 0.0], [0.0, 0.0, 38.4]], "symbols": "Ho Tl Ho Tl Ho Tl Ho Tl Ho Tl Ho Tl Ho Tl Ho Tl Ho Tl Ho Tl Ho Tl Ho Tl Ho Tl Ho Tl Ho Tl Ho Tl Ho Tl Ho Tl Ho Tl Ho Tl Sn Sn Sn Sn Sn Sn Sn Sn Sn Sn Sn Sn Sn Sn Sn Sn Sn Sn Sn Sn Sn Sn Sn Sn Sn Sn Sn Sn Sn Sn Sn Sn Sn Sn Sn Sn Sn Sn Sn Sn", "substrate_atoms": 40, "positions_from_the_learned_potential_A": [[-3.74, 5.28, 6.76], [-1.87, 7.92, 6.66], [3.73, 2.64, 9.46], [-1.87, 5.28, 9.46], [-3.73, 5.28, 12.13], [-1.87, 7.91, 12.13], [-3.71, 7.87, 14.84], [-1.94, 5.25, 15.07], [-3.89, 4.96, 19.01], [-2.31, 7.78, 17.68], [-0.01, 0.01, 6.76], [1.86, 2.64, 6.66], [-0.0, 2.64, 9.46], [-5.6, 5.28, 9.46], [0.0, 0.0, 12.13], [1.87, 2.64, 12.13], [0.04, 2.59, 14.89], [-5.5, 5.27, 14.99], [-0.18, 10.33, 17.62], [1.84, 2.36, 17.56], [-0.01, 5.28, 6.76], [1.86, 7.92, 6.66], [-0.0, 7.92, 9.46], [1.86, 5.28, 9.46], [0.0, 5.28, 12.13], [1.87, 7.91, 12.13], [-0.04, 7.86, 14.76], [1.77, 5.2, 14.74], [-0.12, 5.56, 17.75], [1.99, 8.09, 17.1], [3.72, 5.28, 6.76], [-1.87, 2.64, 6.66], [-3.73, 2.64, 9.46], [5.59, 5.28, 9.46], [3.73, 5.28, 12.13], [-1.87, 2.64, 12.13], [-3.65, 2.62, 14.7], [5.64, 5.2, 14.78], [3.56, 5.32, 17.35], [-1.92, 2.73, 17.41], [-1.5, 7.25, 31.74], [4.89, 5.82, 31.0], [-1.92, 8.74, 29.11], [4.49, 7.23, 28.29], [5.05, 4.96, 26.32], [-1.6, 7.42, 25.48], [4.61, 6.53, 23.58], [-2.15, 9.02, 22.62], [3.94, 7.68, 20.88], [5.14, 5.09, 19.97], [2.23, 4.61, 31.74], [1.16, 8.46, 31.0], [1.81, 6.11, 29.11], [0.76, 9.87, 28.29], [1.32, 7.6, 26.32], [2.13, 4.78, 25.48], [0.78, 9.17, 23.38], [1.63, 6.28, 22.75], [-6.89, 5.55, 20.72], [1.07, 7.98, 19.86], [-3.37, 3.29, 31.74], [-4.43, 7.14, 31.0], [-3.79, 4.79, 29.11], [2.62, 3.27, 28.29], [-4.28, 6.28, 26.32], [-3.47, 3.46, 25.48], [2.74, 2.48, 23.63], [-3.94, 4.95, 22.63], [1.93, 4.88, 20.06], [2.9, 2.23, 20.64], [0.36, 0.65, 31.74], [-0.7, 4.5, 31.0], [-0.05, 2.15, 29.11], [-1.11, 5.91, 28.29], [-0.55, 3.65, 26.32], [0.27, 0.82, 25.48], [-1.07, 5.22, 23.51], [-0.2, 2.43, 22.77], [-1.6, 6.65, 20.68], [-0.92, 3.7, 20.11]], "relaxed_positions_A": [[-3.74, 5.28, 6.76], [-1.87, 7.92, 6.66], [3.73, 2.64, 9.46], [-1.87, 5.28, 9.46], [-3.73, 5.28, 12.13], [-1.87, 7.91, 12.13], [-3.72, 7.83, 14.84], [-1.88, 5.26, 14.97], [-3.87, 4.96, 18.93], [-2.21, 7.84, 17.57], [-0.01, 0.01, 6.76], [1.86, 2.64, 6.66], [-0.0, 2.64, 9.46], [-5.6, 5.28, 9.46], [0.0, 0.0, 12.13], [1.87, 2.64, 12.13], [0.04, 2.62, 14.84], [-5.57, 5.28, 14.86], [-0.12, 10.44, 17.58], [1.86, 2.46, 17.52], [-0.01, 5.28, 6.76], [1.86, 7.92, 6.66], [-0.0, 7.92, 9.46], [1.86, 5.28, 9.46], [0.0, 5.28, 12.13], [1.87, 7.91, 12.13], [-0.06, 7.88, 14.78], [1.81, 5.22, 14.73], [-0.05, 5.55, 17.7], [1.97, 8.14, 17.08], [3.72, 5.28, 6.76], [-1.87, 2.64, 6.66], [-3.73, 2.64, 9.46], [5.59, 5.28, 9.46], [3.73, 5.28, 12.13], [-1.87, 2.64, 12.13], [-3.65, 2.69, 14.72], [5.61, 5.23, 14.74], [3.6, 5.39, 17.33], [-1.85, 2.75, 17.36], [-1.6, 7.28, 31.65], [4.8, 5.85, 30.92], [-2.02, 8.77, 29.02], [4.39, 7.25, 28.2], [4.95, 4.99, 26.23], [-1.7, 7.45, 25.39], [4.52, 6.53, 23.5], [-2.14, 9.01, 22.53], [4.0, 7.76, 20.82], [5.18, 5.11, 19.88], [2.13, 4.64, 31.65], [1.06, 8.48, 30.92], [1.71, 6.13, 29.02], [0.66, 9.89, 28.2], [1.22, 7.63, 26.23], [2.03, 4.81, 25.39], [0.74, 9.14, 23.36], [1.63, 6.23, 22.64], [-6.87, 5.45, 20.68], [1.12, 7.89, 19.87], [-3.47, 3.32, 31.65], [-4.53, 7.16, 30.92], [-3.88, 4.81, 29.02], [2.52, 3.3, 28.2], [-4.38, 6.31, 26.23], [-3.56, 3.49, 25.39], [2.74, 2.49, 23.61], [-3.97, 4.89, 22.6], [2.02, 4.81, 20.0], [2.91, 2.11, 20.68], [0.27, 0.68, 31.65], [-0.8, 4.53, 30.92], [-0.15, 2.17, 29.02], [-1.21, 5.93, 28.2], [-0.65, 3.67, 26.23], [0.17, 0.85, 25.39], [-1.09, 5.22, 23.39], [-0.21, 2.36, 22.67], [-1.6, 6.69, 20.53], [-0.9, 3.77, 20.08]], "largest_force_eV_per_A": 0.026}, "notes_on_the_results": {"warnings": ["The joined cell has rearranged, moving an atom of Ho in HoTl by 1.6 Å and an atom of Sn in Sn by 1.2 Å, and another search could end elsewhere."]}, "run_times": ["structure search with the learned potential PET-MAD and D3 (80 atoms): 74 s on 16 vCPUs (AMD EPYC).", "r²SCAN+rVV10 relaxation of a slab in our DFT code, 3 runs (40 to 80 atoms): 51 to 203 s each on 16 vCPUs (AMD EPYC, Intel Xeon).", "r²SCAN+rVV10 single point of a slab in our DFT code, 3 runs (40 to 80 atoms): 32 to 170 s each on 16 vCPUs (AMD EPYC)."]}